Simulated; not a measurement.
{"formula": "ScCoAl3", "space_group": "Pnma", "property": "orbital make-up of the electronic states", "method": {"name": "r²SCAN, with Löwdin's projections of the states", "program": "our DFT code", "known_error": "In our tests on 61 crystals, our DFT code and VASP agreed within 0.05 eV on a centre and 1 point on a share nine times in ten, but another choice of orbitals often changes a share by 10 to 60% of itself, and typically moves a centre by 0.1 eV, or by 0.3 for an early metal's d and 0.7 for a metal's p."}, "notes": ["Our DFT code projects the states on free atoms' orbitals, made orthogonal by Löwdin's method, and our own script averages over energy, so counts and shares are approximate.", "A shell's centre is the mean energy of the middle 80% of its filled states, over all its element's atoms, and its marks are the means around their 10% and 90% points. Its count includes its share of the bonds, so a formally empty shell has one too.", "Energies are from the Fermi level, and states are counted down to −12 eV, or −17 for Sc 3d and Al 3p. A shell may have gaps between its marks, so its centre is a mean and needn't be a level. Weight in a distant band can pull a mark far out, and the centre too.", "Densities of states are of both spins, and are converged to about 5%, except beside narrow peaks and in dips. Those at the Fermi level are averaged over about 0.1 eV, so beside a steep edge they take in its tail.", "The rest of the states lies in shells that aren't named, such as most elements' outer s, or in no orbital, as between the atoms. Most metals' empty p shells aren't projected on, so their neighbours' counts and shares take in part of that weight.", "The d shell of Sc is wide enough to take in part of the neighbours' states, so its weight in the filled states and at the Fermi level can be too high.", "The remaining notes are on the crystal's structure and ground state.", "r²SCAN puts the magnetic metals Cr, Fe and Co too low in energy beside many of their compounds, so one that has been made can seem unstable, most of all where that element is among its competing phases."], "values": {"filled_shells": {"Sc 3d": {"electrons_per_atom": 1.8, "centre_eV": -1.8, "lower_mark_eV": -4.9, "upper_mark_eV": -0.4}, "Co 3d": {"electrons_per_atom": 8.1, "centre_eV": -1.81, "lower_mark_eV": -3.3, "upper_mark_eV": -0.7}, "Al 3p": {"electrons_per_atom": 2.3, "centre_eV": -3.45, "lower_mark_eV": -7.4, "upper_mark_eV": -0.8}}, "states_at_the_fermi_level_per_eV_per_atom": 0.42, "mean_states_per_eV_per_atom_in_ranges_from_the_fermi_level": {"−1.5 to 0 eV": 0.72, "−0.3 to 0 eV": 0.42, "0 to 0.3 eV": 0.6, "0 to 1.5 eV": 0.47}, "shares_at_the_fermi_level_percent": {"Al 3p": 32, "Co 3d": 31, "Sc 3d": 27, "the rest": 10}, "states_at_the_fermi_level_per_eV_per_atom_of_its_element": {"Sc 3d": 0.58, "Co 3d": 0.65, "Al 3p": 0.23}}, "structure": {"cell": {"a": 8.021, "b": 3.91, "c": 10.283}, "sites": [["Sc", "4c", 0.1992, 0.25, 0.0099], ["Co", "4c", 0.1245, 0.25, 0.3581], ["Al", "4c", 0.0483, 0.25, 0.5829], ["Al", "4c", 0.3432, 0.25, 0.7218], ["Al", "4c", 0.4008, 0.25, 0.2868]], "relaxed_in": "r²SCAN", "starting_structure": "a calculated one from the Alexandria database"}, "ground_state": {"method": "r²SCAN", "program": "our DFT code", "energy_above_hull_meV_per_atom": 73, "magnetic_order": "none"}, "notes_on_the_results": {"notes": ["Within 1.5 eV of the Fermi level the density of states, per eV and atom and averaged over about 0.1 eV, is highest (1.02) at −1.05 eV. Within 1.5 eV of the Fermi level it is lowest (0.37) at +1.30 eV."]}, "run_times": {"this_property": ["Our DFT code, r²SCAN single point with density of states (20 atoms, 180 k-points, 952-point k-mesh for the density of states): 37 s on 16 vCPUs (AMD EPYC)."]}}